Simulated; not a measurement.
{"formula": "SrW2O6", "space_group": "C2/m", "property": "lattice thermal conductivity", "of": {"temperature_K": 300}, "method": {"name": "the phonons' Boltzmann equation with three-phonon, four-phonon and isotope scattering but none by spins, and wave-like tunnelling between branches, on forces from r²SCAN+U", "program": "The DFT code, phono3py 4.13 and FourPhonon 1.3, with our own scripts for the force constants", "known_error": "In our test of r²SCAN near 300 K on 44 crystals that are bonded in three dimensions, it lay typically 13% above single crystals' measured values and 50% above polycrystals', and one in ten was off by a factor of 2. None of those was a metal or a magnet, or held hydrogen."}, "notes": ["The crystal is taken as perfectly ordered, and any mixing of its elements on one kind of site, as in a solid solution, would usually lower the conductivity, and greatly if their masses differ widely.", "The conductivity is a mean over directions, for the perfect lattice as it is at 0 K, whether or not that survives to this temperature.", "The force constants were fitted to the forces in 158 randomly displaced supercells, with Born charges found by perturbation theory with PBEsol+U, on the crystal as relaxed in that, with a U of 6.2 eV on W.", "The forces are those of the ferromagnetic state that was calculated, at 0 K. Heat that the spins carry is left out, and so is their scattering of phonons. That scattering would lower the lattice's part, above all where the spins are disordered. In our test at 300 K, MnF₂, MnO and MnTe, and NiO and Fe₂O₃ with a U, came out at 0.7 to 1.4 times their measured conductivities, but Cr₂O₃ at 3.4 times.", "The strongest bonds set the cubic forces' share, which says little of a loosely held atom.", "The carriers' medians are weighted by the heat that each mode carries, and that of the free path needn't be the product of the other two. These medians follow whichever modes still carry the heat, so more scattering can raise them.", "Branches are counted from the lowest at each wavevector.", "The phonons' mesh has 1,210 wavevectors, and a listed mode's share of the heat is that of all its equivalent wavevectors together. The modes nearest Γ also stand for the longer waves that the mesh misses, so their shares, and those of the lowest frequencies, depend on the mesh.", "Tunnelling between branches is in the conductivity, and is left out of the shares of the heat and of the medians.", "The grains' walls are taken to scatter every phonon. The values by axis within one grain have the bulk crystal's tunnelling.", "The heat capacity and the diffusivity too are the vibrations' alone.", "Wavevectors q are in the reciprocal axes of the conventional cell.", "The values leave out spin–orbit coupling.", "The remaining notes are on the crystal's structure and ground state.", "The gap in r²SCAN+U may be too narrow, but a U on Mo or W can also open a gap in a crystal that is really a metal.", "The magnetic orders were compared without spin–orbit coupling, which is strong on W, and can change which is lowest.", "r²SCAN+U can choose the wrong magnetic order, or give one to a crystal that really has none.", "A U can give moments to a compound with one d electron that really has none, as it does the metal SrVO₃, and VO₂, whose ions really pair."], "caution": "The crystal's structure or ground state is in some doubt; see the notes after the results.", "structure": {"cell": {"a": 5.118, "b": 9.613, "c": 5.268, "beta": 92.09}, "sites": [["Sr", "2a", 0, 0, 0], ["W", "4h", 0, 0.3416, 0.5], ["O", "4i", 0.3828, 0, 0.7075], ["O", "8j", 0.191, 0.1863, 0.2993]], "relaxed_in": "r²SCAN+U (U = 3 eV on W)", "starting_structure": "a calculated one from the Alexandria database"}, "values": {"conductivity_W_per_m_K": 4.7, "conductivity_by_axis_W_per_m_K": {"a": 5.2, "b": 5.8, "c": 3.1}, "isotopically_pure_conductivity_W_per_m_K": 4.7, "conductivity_in_100_nm_grains_W_per_m_K": 3.5, "conductivity_by_axis_within_one_100_nm_grain_W_per_m_K": {"a": 3.8, "b": 4.4, "c": 2.2}, "frequency_below_which_heat_is_carried_in_100_nm_grains_cm-1": {"50%": 63, "90%": 266}, "percent_of_heat_by_the_lowest_three_branches_in_100_nm_grains": 66, "lattice_thermal_diffusivity_mm2_per_s": 2.1, "isochoric_heat_capacity_MJ_per_m3_K": 2.19, "heat_carriers": {"median_free_path_nm": 22, "median_speed_km_per_s": 2.3, "median_lifetime_ps": 9.6, "percent_of_heat_capacity_that_carries_half_the_heat": 1.8}, "frequency_below_which_heat_is_carried_cm-1": {"50%": 54, "90%": 231}, "percent_of_heat_by_frequency_cm-1": {"0 to 50": 46, "50 to 100": 32, "100 to 150": 7, "150 to 200": 3, "200 to 250": 3, "250 to 300": 3, "300 to 350": 1, "350 to 400": 0, "400 to 450": 1, "over 450": 4}, "percent_of_heat_by_branch": {"1": 23, "2": 23, "3": 28, "4": 4, "5": 2, "6": 2, "7 to 27": 17}, "modes_that_carry_the_most_heat": [{"branch": 3, "at": "q = (0, 1/5, 0)", "equivalent_wavevectors": 2, "frequency_cm-1": 36, "speed_km_per_s": 5.1, "lifetime_ps": 39, "percent_of_heat": 2.6}, {"branch": 3, "at": "q = (1/11, 1/5, 0)", "equivalent_wavevectors": 4, "frequency_cm-1": 49, "speed_km_per_s": 5.3, "lifetime_ps": 21, "percent_of_heat": 2.3}, {"branch": 3, "at": "q = (0, 0, 1/11)", "equivalent_wavevectors": 2, "frequency_cm-1": 21, "speed_km_per_s": 3.6, "lifetime_ps": 86, "percent_of_heat": 2.1}, {"branch": 3, "at": "q = (1/11, 0, 0)", "equivalent_wavevectors": 2, "frequency_cm-1": 30, "speed_km_per_s": 5.2, "lifetime_ps": 40, "percent_of_heat": 2.1}, {"branch": 3, "at": "q = (1/11, 1/5, −1/11)", "equivalent_wavevectors": 4, "frequency_cm-1": 50, "speed_km_per_s": 4.9, "lifetime_ps": 19, "percent_of_heat": 1.5}, {"branch": 3, "at": "q = (0, 1/5, 1/11)", "equivalent_wavevectors": 4, "frequency_cm-1": 41, "speed_km_per_s": 4.7, "lifetime_ps": 17, "percent_of_heat": 1.4}, {"branch": 2, "at": "q = (0, 1/5, 1/11)", "equivalent_wavevectors": 4, "frequency_cm-1": 23, "speed_km_per_s": 3.3, "lifetime_ps": 34, "percent_of_heat": 1.4}, {"branch": 1, "at": "q = (0, 1/5, 1/11)", "equivalent_wavevectors": 4, "frequency_cm-1": 20, "speed_km_per_s": 2.3, "lifetime_ps": 55, "percent_of_heat": 1.1}], "heat_capacity_weighted_anharmonic_linewidth_percent_of_frequency": 2.1, "cubic_forces_at_classical_thermal_displacements_percent_of_harmonic": 15, "four_phonon_percent_of_heat_carrying_phonons_scattering": 6, "tunnelling_percent_of_conductivity": 5}, "ground_state": {"method": "r²SCAN+U", "program": "dft", "energy_above_hull_meV_per_atom": 80, "magnetic_order": "ferromagnetic", "kind_of_order_is_decided_in_this_method": false}, "notes_on_the_results": {"notes": ["The conductivity would be 6% higher without four-phonon scattering, and 1% higher in the relaxation-time approximation.", "Our own correction for the longest sound waves, which phono3py's mesh samples poorly, gives 10% of the conductivity.", "Tunnelling isn't calculated again for the mean values without four-phonon scattering, with one isotope of each element and in grains, but is held at 0.22 W/(m K).", "By the fitted force constants, the lowest optical mode at Γ is 90 cm⁻¹, moving the atoms mostly along c, with 97% of its kinetic energy on W; and the lowest mode of the waves that double the cell, at q = (1/2, 1/2, 1/2), is 29 cm⁻¹, with 50% of its kinetic energy on W, 37% on Sr and 12% on O. Under 40 cm⁻¹ the fit can be off by tens of cm⁻¹, and can hide a weak instability.", "A separate calculation of its harmonic spectrum, by frozen waves, found no imaginary mode at its own wavevectors.", "The remaining notes are on the crystal's structure and ground state.", "Started from a learned potential's guess instead, DFT relaxes the crystal into another form, with space group C2/m and 14.03 Å³ per atom, which is 4 meV per atom lower.", "The magnetic order is undecided, since the lowest states are too close to rank with confidence.", "The gap depends on the order: in r²SCAN+U and on the same k-points, another state, with opposed spins and no net moment, has a gap that is 0.14 eV wider.", "A U works against bonds between atoms of Mo or W, and favours moments in their place: in our tests with r²SCAN, it removed the pairs of MoO₂'s measured structure, and took the real La₂Mo₂O₇ from 9 to 67 meV per atom above the hull. Here such atoms have moments and lie near enough to bond, so those moments, the structure and any gap may be false, and the crystal may seem more stable than it is."]}, "run_times": {"this_property": ["Drawing of randomly displaced supercells: 1 s on 4 vCPUs (AMD EPYC).", "r²SCAN+U single point, 160 runs (spin-polarised): from 13 s (27 atoms, 16 k-points) to 87 s (45 atoms, 16 k-points) on 16 vCPUs, summing to 72 min.", "r²SCAN+U single point, 2 runs (27 atoms, 12 k-points, spin-polarised): 30 s each on 4 vCPUs (AMD EPYC).", "PBEsol+U single point, 5 runs (9 atoms, spin-polarised): from 6 s (36 k-points, light settings) to 21 s (300 k-points) on 4 vCPUs (AMD EPYC), summing to 51 s.", "PBEsol+U search for the lowest filling of the orbitals, 2 runs (9 atoms, 3×3×3 k-mesh, spin-polarised, light settings): 4 to 27 s each on 4 vCPUs (AMD EPYC).", "PBEsol+U relaxation (9 atoms, 81 k-points, spin-polarised, 8 steps): 22 s on 4 vCPUs (AMD EPYC).", "PBEsol+U single point with band energies (9 atoms, 300 k-points, bands at 152 k-points, spin-polarised): 11 s on 16 vCPUs (AMD EPYC).", "PBEsol+U single point with band energies (9 atoms, 300 k-points, bands at 35 k-points, spin-polarised): 20 s on 4 vCPUs (AMD EPYC).", "PBEsol+U DFPT permittivity and Born charges with their ground state (9 atoms, 120 k-points, 288-point k-mesh for the field's response in a reduced basis, 768-point k-mesh for the sum of the electric susceptibility, spin-polarised): 2.8 min on 16 vCPUs (AMD EPYC).", "phono3py and FourPhonon, phonon Boltzmann transport with three-phonon scattering and randomly sampled four-phonon processes, after a fit of force constants to given forces (9 atoms, 1,210 three-phonon q-points): 7.2 min on 16 vCPUs (AMD EPYC).", "Together these used 22 vCPU-hours."]}}